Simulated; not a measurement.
{"formula": "CsKLiBi", "space_group": "R3m", "property": "band gap", "method": {"name": "HSE06, without phonons or spin–orbit coupling, but for the values that name the coupling", "program": "dft", "known_error": "In our tests on 56 compounds of Tl, Pb or Bi, HSE06 without spin–orbit coupling missed the measured gap by 0.5 eV on average, and was usually too wide."}, "notes": ["The change that spin–orbit coupling makes to the gap is from HSE06 made self-consistent with it.", "In our tests on 16 gaps under 4 eV, HSE06 with the coupling was 0.2 eV narrower than measured on average, and it can be 1 eV narrower in an ionic crystal.", "Coordinates of k are in the reciprocal axes of the conventional cell."], "caution": "Some of these results are doubtful; see the notes after them.", "values": {"band_gap_eV": 0.47, "gap_type": "indirect, but nearly direct", "valence_top_at": "zone-boundary point k = (0, 0, 1.5)", "conduction_bottom_at": "Γ", "least_direct_gap_eV": 0.49, "least_direct_gap_at": "Γ", "band_gap_with_spin_orbit_eV": 0.0}, "structure": {"cell": {"a": 5.349, "c": 20.23}, "sites": [["Cs", "3a", 0, 0, 0], ["K", "3a", 0, 0, 0.1999], ["Li", "3a", 0, 0, 0.4511], ["Bi", "3a", 0, 0, 0.7835]], "relaxed_in": "r²SCAN+rVV10", "starting_structure": "a calculated one from the Alexandria database"}, "ground_state": {"method": "r²SCAN+rVV10", "program": "dft", "energy_above_hull_meV_per_atom": 98, "band_gap_eV": 0.35, "band_gap_with_spin_orbit_eV": 0.0, "magnetic_order": "none"}, "notes_on_the_results": {"notes": ["With the coupling, any gap is under 0.05 eV.", "The remaining notes are on the crystal's structure and ground state.", "Spin–orbit coupling takes the ground state's density of states at the Fermi level from 0.00 to 0.02 per eV per atom."]}, "run_times": {"this_property": ["HSE06 single point with band energies (4 atoms, 108 k-points, bands at 3 k-points): 20 s on 16 vCPUs (Intel Xeon).", "HSE06+SOC single point with band energies (4 atoms, 108 k-points, bands at 1 k-point): 98 s on 16 vCPUs (Intel Xeon).", "Together these used 31 vCPU-minutes."]}}